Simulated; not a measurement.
{"formula": "Ho(TeO3)Cl", "space_group": "Pnma", "property": "phonon spectrum", "method": {"name": "harmonic phonons by finite displacements in r²SCAN", "program": "Our DFT code for the forces and phonopy 4.13 for the interpolation, with our own scripts for the force constants and sums", "known_error": "In our tests of r²SCAN on insulators without moments, the highest optical frequency at Γ, without any longitudinal shift, was typically 1.3% from the measured one (91 crystals) and the entropy at 298 K 1.2% (62), with nine in ten within about 6 and 4%, but one soft polar mode was 30% too low."}, "notes": ["The force constants are from frozen waves at 8 distinct wavevectors, on a superlattice that is at least 13 Å across.", "The LO–TO splitting is from Born charges and ε∞ found by perturbation theory in our DFT code with r²SCAN.", "The optical frequencies at Γ are without the shift of the longitudinal modes.", "The sums over the modes are given whether or not the crystal survives to each temperature, and leave out anharmonicity and thermal expansion.", "The sums also lack the part of the 4f electrons that are held in the core.", "An instability between the calculated wavevectors could be missed, as could a weak one to a uniform strain.", "The Debye temperature is that of a Debye spectrum with the same mean frequency, and can lie far from the usual one, which rests on the sound waves.", "The dispersion's lines are in the reciprocal axes of the conventional cell, and run from Γ up to the wave that doubles the primitive cell. A point with * is interpolated, which is least sure for the lowest branches, and can make a real mode imaginary. At ζ = 0 the longitudinal modes have their shift for that direction.", "Wavevectors q are in the reciprocal axes of the conventional cell.", "Our tests of these vibrations against measurement had no crystal with a partly filled 4f shell in the core.", "The values leave out spin–orbit coupling.", "The remaining notes are on the crystal's structure and ground state.", "Ho is calculated as trivalent, with its 4f electrons held in the core, so their moment and levels are left out. Its PAW file is pslibrary's, regenerated with an added f projector that was set by agreement with VASP.", "The gap in r²SCAN is usually too narrow, but the 4f levels that are left out, above all Pr's and Tb's, can really lie inside a wide gap, and make the real one narrower still.", "The ground state's values with spin–orbit coupling are our DFT code's without it, plus the changes that VASP finds in r²SCAN, since our DFT code can't add it with our PAW files that hold 4f electrons in the core."], "structure": {"cell": {"a": 7.381, "b": 6.936, "c": 9.04}, "sites": [["Ho", "4c", 0.0914, 0.25, 0.0362], ["Te", "4c", 0.1857, 0.25, 0.6306], ["Cl", "4c", 0.4239, 0.25, 0.1904], ["O", "4c", 0.2407, 0.25, 0.8299], ["O", "8d", 0.143, 0.5663, 0.0667]], "relaxed_in": "r²SCAN", "starting_structure": "a measured one from the Crystallography Open Database"}, "values": {"has_imaginary_modes": false, "highest_frequency_cm-1": 852, "optical_frequencies_at_gamma_cm-1": [31, 58, 59, 59, 65, 68, 73, 74, 77, 81, 83, 88, 89, 95, 96, 98, 98, 112, 112, 128, 129, 134, 139, 140, 148, 149, 169, 176, 179, 186, 192, 196, 197, 205, 208, 212, 219, 223, 236, 238, 248, 252, 271, 273, 300, 309, 314, 337, 339, 372, 381, 396, 400, 464, 478, 489, 495, 657, 658, 706, 707, 713, 739, 764, 807, 813, 821, 822, 833], "highest_longitudinal_frequency_at_gamma_cm-1": 852, "frequencies_at_zone_boundary_cm-1": {"q = (1/2, 0, 0)": [23, 23, 44, 44, 54, 54, 66, 66, 68, 68, 69, 69, 87, 87, 98, 98, 99, 99, 112, 112, 117, 117, 121, 121, 130, 130, 142, 142, 171, 171, 173, 173, 184, 184, 199, 199, 206, 206, 217, 217, 229, 229, 248, 248, 260, 260, 289, 289, 311, 311, 338, 338, 389, 389, 407, 407, 468, 468, 510, 510, 658, 658, 706, 706, 725, 725, 789, 789, 815, 815, 834, 834], "q = (0, 0, 1/2)": [27, 27, 42, 42, 63, 63, 66, 66, 74, 74, 77, 77, 80, 80, 86, 86, 96, 96, 104, 104, 112, 112, 123, 123, 135, 135, 141, 141, 157, 157, 173, 173, 192, 192, 193, 193, 208, 208, 229, 229, 231, 231, 260, 260, 261, 261, 288, 288, 312, 312, 338, 338, 377, 377, 398, 398, 470, 470, 495, 495, 657, 657, 706, 706, 747, 747, 784, 784, 829, 829, 840, 840], "q = (1/2, 0, 1/2)": [27, 27, 37, 37, 64, 64, 70, 70, 70, 70, 74, 74, 85, 85, 89, 89, 98, 98, 108, 108, 125, 125, 127, 127, 135, 135, 140, 140, 156, 156, 170, 170, 188, 188, 194, 194, 209, 209, 215, 215, 235, 235, 244, 244, 273, 273, 280, 280, 312, 312, 338, 338, 394, 394, 397, 397, 471, 471, 496, 496, 658, 658, 706, 706, 740, 740, 779, 779, 824, 824, 835, 835], "q = (0, 1/2, 1/2)": [40, 40, 50, 50, 64, 64, 68, 68, 77, 77, 85, 85, 89, 89, 102, 102, 105, 105, 114, 114, 120, 120, 130, 130, 135, 135, 139, 139, 149, 149, 155, 155, 195, 195, 201, 201, 202, 202, 213, 213, 228, 228, 245, 245, 264, 264, 291, 291, 338, 338, 339, 339, 375, 375, 398, 398, 469, 469, 480, 480, 691, 691, 726, 726, 741, 741, 780, 780, 816, 816, 833, 833], "q = (0, 1/2, 0)": [44, 44, 44, 44, 50, 50, 65, 65, 84, 84, 89, 89, 95, 95, 102, 102, 108, 108, 110, 110, 121, 121, 124, 124, 134, 134, 142, 142, 146, 146, 157, 157, 197, 197, 202, 202, 204, 204, 210, 210, 231, 231, 238, 238, 260, 260, 291, 291, 336, 336, 341, 341, 378, 378, 398, 398, 470, 470, 480, 480, 690, 690, 732, 732, 759, 759, 772, 772, 815, 815, 818, 818], "q = (1/2, 1/2, 1/2)": [52, 52, 52, 52, 62, 62, 62, 62, 89, 89, 89, 89, 93, 93, 93, 93, 113, 113, 113, 113, 129, 129, 129, 129, 136, 136, 136, 136, 151, 151, 151, 151, 198, 198, 198, 198, 205, 205, 205, 205, 233, 233, 233, 233, 280, 280, 280, 280, 337, 337, 337, 337, 393, 393, 393, 393, 474, 474, 474, 474, 703, 703, 703, 703, 764, 764, 764, 764, 821, 821, 821, 821], "q = (1/2, 1/2, 0)": [53, 53, 53, 53, 59, 59, 59, 59, 88, 88, 88, 88, 106, 106, 106, 106, 111, 111, 111, 111, 124, 124, 124, 124, 137, 137, 137, 137, 146, 146, 146, 146, 202, 202, 202, 202, 204, 204, 204, 204, 233, 233, 233, 233, 279, 279, 279, 279, 338, 338, 338, 338, 394, 394, 394, 394, 475, 475, 475, 475, 704, 704, 704, 704, 765, 765, 765, 765, 817, 817, 817, 817]}, "dispersion_cm-1": {"(ζ, 0, 0)": {"ζ = 0": [0, 0, 0, 31, 58, 59, 59, 65, 68, 73, 77, 81, 81, 83, 88, 89, 95, 97, 97, 100, 112, 113, 128, 129, 134, 139, 141, 148, 149, 169, 176, 179, 191, 196, 197, 202, 205, 212, 216, 219, 223, 236, 238, 248, 257, 271, 273, 300, 309, 314, 337, 339, 372, 396, 400, 417, 464, 478, 495, 524, 657, 658, 705, 707, 713, 739, 776, 813, 815, 821, 822, 833], "ζ = 1/4*": [11, 27, 30, 30, 56, 57, 63, 66, 67, 71, 72, 75, 82, 89, 91, 91, 99, 104, 105, 108, 108, 115, 125, 130, 130, 137, 138, 147, 156, 168, 175, 180, 188, 191, 198, 201, 205, 209, 216, 219, 224, 234, 242, 252, 254, 268, 278, 297, 309, 313, 337, 339, 378, 395, 401, 414, 465, 473, 500, 520, 658, 658, 706, 707, 717, 735, 780, 802, 814, 819, 829, 834], "ζ = 1/2": [23, 23, 44, 44, 54, 54, 66, 66, 68, 68, 69, 69, 87, 87, 98, 98, 99, 99, 112, 112, 117, 117, 121, 121, 130, 130, 142, 142, 171, 171, 173, 173, 184, 184, 199, 199, 206, 206, 217, 217, 229, 229, 248, 248, 260, 260, 289, 289, 311, 311, 338, 338, 389, 389, 407, 407, 468, 468, 510, 510, 658, 658, 706, 706, 725, 725, 789, 789, 815, 815, 834, 834]}, "(0, ζ, 0)": {"ζ = 0": [0, 0, 0, 31, 58, 59, 59, 66, 68, 73, 74, 77, 81, 88, 89, 95, 96, 97, 97, 107, 112, 113, 128, 129, 134, 139, 140, 148, 165, 169, 176, 179, 186, 191, 196, 197, 205, 208, 212, 219, 223, 236, 238, 248, 252, 271, 273, 300, 314, 337, 339, 342, 372, 381, 396, 400, 464, 478, 489, 495, 658, 705, 707, 713, 739, 751, 764, 807, 813, 821, 822, 833], "ζ = 1/4*": [18, 24, 51, 52, 55, 58, 60, 70, 74, 77, 78, 83, 85, 92, 95, 96, 98, 99, 104, 108, 112, 118, 128, 128, 129, 134, 135, 151, 162, 162, 166, 172, 188, 193, 197, 201, 203, 206, 214, 216, 226, 236, 236, 245, 252, 269, 279, 298, 323, 339, 340, 342, 374, 381, 396, 399, 465, 477, 482, 489, 669, 703, 717, 732, 738, 754, 763, 803, 808, 819, 820, 828], "ζ = 1/2": [44, 44, 44, 44, 50, 50, 65, 65, 84, 84, 89, 89, 95, 95, 102, 102, 108, 108, 110, 110, 121, 121, 124, 124, 134, 134, 142, 142, 146, 146, 157, 157, 197, 197, 202, 202, 204, 204, 210, 210, 231, 231, 238, 238, 260, 260, 291, 291, 336, 336, 341, 341, 378, 378, 398, 398, 470, 470, 480, 480, 690, 690, 732, 732, 759, 759, 772, 772, 815, 815, 818, 818]}, "(0, 0, ζ)": {"ζ = 0": [0, 0, 0, 31, 58, 59, 62, 65, 68, 73, 74, 77, 81, 83, 88, 89, 95, 96, 97, 98, 112, 113, 128, 133, 134, 139, 140, 148, 149, 169, 176, 179, 186, 191, 197, 203, 205, 208, 219, 223, 233, 236, 248, 252, 271, 273, 274, 300, 309, 314, 337, 339, 372, 381, 396, 400, 464, 478, 489, 501, 657, 658, 705, 707, 739, 764, 768, 807, 813, 822, 833, 852], "ζ = 1/4*": [17, 23, 30, 41, 54, 66, 66, 66, 70, 70, 72, 80, 81, 82, 84, 88, 90, 92, 101, 108, 118, 122, 123, 125, 127, 136, 139, 147, 150, 170, 172, 175, 188, 192, 194, 199, 207, 208, 222, 225, 232, 235, 252, 254, 269, 270, 277, 297, 310, 314, 337, 339, 374, 380, 397, 399, 466, 475, 491, 499, 657, 657, 706, 707, 740, 757, 773, 797, 823, 827, 832, 849], "ζ = 1/2": [27, 27, 42, 42, 63, 63, 66, 66, 74, 74, 77, 77, 80, 80, 86, 86, 96, 96, 104, 104, 112, 112, 123, 123, 135, 135, 141, 141, 157, 157, 173, 173, 192, 192, 193, 193, 208, 208, 229, 229, 231, 231, 260, 260, 261, 261, 288, 288, 312, 312, 338, 338, 377, 377, 398, 398, 470, 470, 495, 495, 657, 657, 706, 706, 747, 747, 784, 784, 829, 829, 840, 840]}}, "density_of_states": {"bin_width_cm-1": 50, "percent_of_modes": [4, 18, 17, 9, 12, 6, 6, 5, 1, 5, 0, 0, 0, 3, 5, 3, 6]}, "mean_frequency_cm-1": 289, "mean_frequency_by_element_cm-1": {"Ho": 133, "Te": 183, "Cl": 135, "O": 428}, "debye_temperature_of_the_mean_frequency_K": 555, "widest_gap_cm-1": 133, "branch_groups": [{"branches": 48, "range_cm-1": [0, 300], "kinetic_energy_percent": {"O": 29, "Cl": 25, "Ho": 24, "Te": 21}}, {"branches": 4, "range_cm-1": [309, 344], "kinetic_energy_percent": {"O": 94}}, {"branches": 4, "range_cm-1": [372, 417], "kinetic_energy_percent": {"O": 83, "Te": 13}}, {"branches": 4, "range_cm-1": [464, 524], "kinetic_energy_percent": {"O": 91}}, {"branches": 12, "range_cm-1": [657, 852], "kinetic_energy_percent": {"O": 93}}], "zero_point_energy_meV_per_atom": 53.8, "vibrational_free_energy_meV_per_atom": {"50 K": 53, "100 K": 50, "200 K": 33, "298 K": 9, "600 K": -106, "1000 K": -314}, "vibrational_entropy_J_per_K_mol_atoms": {"50 K": 3.7, "100 K": 10.1, "200 K": 20.5, "298 K": 28.1, "600 K": 43.6, "1000 K": 55.8}, "isochoric_heat_capacity_J_per_K_mol_atoms": {"50 K": 6.3, "100 K": 12.2, "200 K": 17.7, "298 K": 20.4, "600 K": 23.4, "1000 K": 24.4}, "isochoric_specific_heat_at_298_K_J_per_g_K": 0.326, "mean_on_site_force_constant_N_per_m": {"Ho": 225, "Te": 507, "Cl": 47, "O": 231}, "rms_displacement_along_one_axis_at_298_K_Å": {"Ho": 0.089, "Te": 0.099, "Cl": 0.151, "O": 0.124}, "rms_displacement_along_one_axis_at_0_K_Å": {"Ho": 0.033, "Te": 0.037, "Cl": 0.067, "O": 0.065}, "rms_displacement_by_axis_at_298_K_Å": {"Ho": {"a": 0.103, "b": 0.08, "c": 0.082}, "Te": {"a": 0.094, "b": 0.107, "c": 0.097}, "Cl": {"a": 0.134, "b": 0.188, "c": 0.121}, "O": {"a": 0.135, "b": 0.111, "c": 0.126}}}, "ground_state": {"method": "r²SCAN", "program": "our DFT code", "energy_above_hull_meV_per_atom": 0, "magnetic_order_without_4f_moments": "none"}, "notes_on_the_results": {"notes": ["The zone's boundary is listed only where a wave doubles the cell. The softest mode there has 41% of its kinetic energy on Ho, 39% on Te and 12% on O, and moves the atoms mostly along b."]}, "run_times": {"this_property": ["Our DFT code, r²SCAN single point (24 atoms, 32 k-points): 28 s on 4 vCPUs (AMD EPYC).", "Our DFT code, r²SCAN single point, 91 runs: from 12 s (24 atoms, 32 k-points) to 39 s (48 atoms, 16 k-points) on 16 vCPUs (AMD EPYC), summing to 37 min.", "Our DFT code, r²SCAN DFPT permittivity and Born charges with their ground state (24 atoms, 24 k-points, 96-point k-mesh for the field's response in a reduced basis): 4.3 min on 16 vCPUs (AMD EPYC).", "phonopy, phonon spectrum and thermal properties from given force constants (24 atoms): 3 s on 4 vCPUs (AMD EPYC).", "phonopy, phonon density of states from given force constants (24 atoms): 2 s on 4 vCPUs (AMD EPYC).", "phonopy, phonon dispersion from given force constants (24 atoms): 2 s on 4 vCPUs (AMD EPYC).", "Together these used 11 vCPU-hours."]}}